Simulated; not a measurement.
{"series": "Scattering at the faces of Cu (fcc), with a thin quenched layer of SiC", "what_changes": "the face", "about": "These values are gathered from the members' own records, and the series may have further members that aren't given here. A pair of members is compared in the methods that have both. The methods disagree on it if two put it in opposite orders, each by more than any stated margin, and it's otherwise too close to tell if one is within that margin. Signs are counted likewise. A percentage is null where the mean size is within the margin. Agreement between methods doesn't show that they're right.", "quantities": [{"quantity": "drift_lost", "methods_and_checks": ["Plane-wave PAW DFT in the DFT code gave the probabilities with which the face reflects each Bloch state at the Fermi level of a half-infinite crystal into each other one. Boltzmann's equation then gave what that costs a current along the face, with the crystal's own band velocities and one mean free path for all states. Nothing is fitted. Structures were relaxed in r²SCAN (with rVV10 under a sheet), in cells about 1 nm wide, but for steps and ordered layers. A learned potential first relaxed any defects and roughness, and annealed or melted any cover that was laid at random, which may have ordered. All methods share those structures. Faces and their endings were chosen by their geometry, and not by their energies. drift_lost is 0 for a face that keeps every electron's velocity along it, and 1 for a diffuse one, and it passes 1 where electrons are turned back. One minus it is the specularity that gives a thick film the same resistivity under Fuchs' boundary condition on this crystal's own Fermi surface. That isn't the one that the free-electron formula would fit, nor the share that keeps its wavevector. The added resistivity times the thickness is for one such face on a film that is much thicker than the mean free path, and doesn't depend on that path. Both are means over the current's directions in the face, unless one is named. A point defect's cross-section is the rise in drift_lost over the flat bare face's, times the area for each defect. The atoms are frozen. Left out are roughness on scales beyond the cell, any conduction by surface states or by a covering layer itself, collisions while an electron lingers at the face, and a thin film's own quantised bands. This method missed its lab check. The main method differed from 14 measured rises in resistivity of thin single-crystal films, of 6 elemental metals, by a factor of 1.8 on average (all too low), with a guessed roughness or cover and the other face diffuse. In the one magnet it was over fourfold too low. It differed from 12 measured effects of covering or roughening a face by a factor of 2.0 on average, and on differences between one metal's covers did hardly better than predicting none. Nearly all of those measurements are from one laboratory. No compound has a firm check. Earlier calculations of scattering at faces missed too. For adsorbates in eight small cells, a cutoff of 570 eV, a thicker slab and a denser self-consistent mesh each moved drift_lost by at most 1.5%, four times the summed k-points by at most 3% (but one bare face's by 7%), and a deeper and finer relaxation by at most 6%. Cells 1.5 times as wide moved it by at most 3% for four rough faces and by +13% for an oxidised one, and raised four lone adsorbates' cross-sections by 0 to 23%. A smearing of 0.2 eV can itself change a face's reflections. Quantum wave packets, in tight-binding models fitted to DFT, were run on wide unrelaxed films 4 to 10 nm thick, with a lifetime of 15 fs. Their rise over the bulk's resistivity was the following multiple of this model's for the same finite film: 1.07 to 1.4 for rough Cu(111) and Cu(100), 1.4 to 1.6 for rough Rh(111), 1.6 to 2.4 for rough Mo(100), 0.8 to 0.9 for flat Cu(111), 1.2 to 1.3 for flat Rh(111), and 1.6 to 1.9 for flat Mo(100). On flat Cu(100) they gave a rise of 2 to 4%, where this model gives under 0.5%."], "members": [{"member": "Cu(111)", "note": "Its two samples' drift_lost differs by 0.06.", "r²SCAN": 1.061, "PBEsol": 1.057, "LAK": 1.059}, {"member": "Cu(100)", "r²SCAN": 0.971, "PBEsol": 0.966, "LAK": 0.969}, {"member": "Cu(110)", "r²SCAN": 0.983, "PBEsol": 0.978, "LAK": 0.978}], "agreement": {"margin": 0.02, "all methods": {"on_each_member's_sign": {"agree": 3, "disagree": 0}, "on_each_pair's_order": {"agree": 2, "disagree": 0, "too_close_to_tell": 1}}, "PBEsol against r²SCAN": {"on_each_member's_sign": {"agree": 3, "disagree": 0}, "on_each_pair's_order": {"agree": 2, "disagree": 0, "too_close_to_tell": 1}, "mean_difference": -0.00467, "mean_absolute_difference_as_percent_of_the_mean_size": 0.5, "mean_absolute_difference_in_changes_between_members_as_percent_of_their_mean_size": 1.1}, "LAK against r²SCAN": {"on_each_member's_sign": {"agree": 3, "disagree": 0}, "on_each_pair's_order": {"agree": 2, "disagree": 0, "too_close_to_tell": 1}, "mean_difference": -0.003, "mean_absolute_difference_as_percent_of_the_mean_size": 0.3, "mean_absolute_difference_in_changes_between_members_as_percent_of_their_mean_size": 3.3}}}, {"quantity": "one face's added resistivity times the film's thickness, in µΩ cm nm", "methods_and_checks": ["Plane-wave PAW DFT in the DFT code gave the probabilities with which the face reflects each Bloch state at the Fermi level of a half-infinite crystal into each other one. Boltzmann's equation then gave what that costs a current along the face, with the crystal's own band velocities and one mean free path for all states. Nothing is fitted. Structures were relaxed in r²SCAN (with rVV10 under a sheet), in cells about 1 nm wide, but for steps and ordered layers. A learned potential first relaxed any defects and roughness, and annealed or melted any cover that was laid at random, which may have ordered. All methods share those structures. Faces and their endings were chosen by their geometry, and not by their energies. drift_lost is 0 for a face that keeps every electron's velocity along it, and 1 for a diffuse one, and it passes 1 where electrons are turned back. One minus it is the specularity that gives a thick film the same resistivity under Fuchs' boundary condition on this crystal's own Fermi surface. That isn't the one that the free-electron formula would fit, nor the share that keeps its wavevector. The added resistivity times the thickness is for one such face on a film that is much thicker than the mean free path, and doesn't depend on that path. Both are means over the current's directions in the face, unless one is named. A point defect's cross-section is the rise in drift_lost over the flat bare face's, times the area for each defect. The atoms are frozen. Left out are roughness on scales beyond the cell, any conduction by surface states or by a covering layer itself, collisions while an electron lingers at the face, and a thin film's own quantised bands. This method missed its lab check. The main method differed from 14 measured rises in resistivity of thin single-crystal films, of 6 elemental metals, by a factor of 1.8 on average (all too low), with a guessed roughness or cover and the other face diffuse. In the one magnet it was over fourfold too low. It differed from 12 measured effects of covering or roughening a face by a factor of 2.0 on average, and on differences between one metal's covers did hardly better than predicting none. Nearly all of those measurements are from one laboratory. No compound has a firm check. Earlier calculations of scattering at faces missed too. For adsorbates in eight small cells, a cutoff of 570 eV, a thicker slab and a denser self-consistent mesh each moved drift_lost by at most 1.5%, four times the summed k-points by at most 3% (but one bare face's by 7%), and a deeper and finer relaxation by at most 6%. Cells 1.5 times as wide moved it by at most 3% for four rough faces and by +13% for an oxidised one, and raised four lone adsorbates' cross-sections by 0 to 23%. A smearing of 0.2 eV can itself change a face's reflections. Quantum wave packets, in tight-binding models fitted to DFT, were run on wide unrelaxed films 4 to 10 nm thick, with a lifetime of 15 fs. Their rise over the bulk's resistivity was the following multiple of this model's for the same finite film: 1.07 to 1.4 for rough Cu(111) and Cu(100), 1.4 to 1.6 for rough Rh(111), 1.6 to 2.4 for rough Mo(100), 0.8 to 0.9 for flat Cu(111), 1.2 to 1.3 for flat Rh(111), and 1.6 to 1.9 for flat Mo(100). On flat Cu(100) they gave a rise of 2 to 4%, where this model gives under 0.5%."], "members": [{"member": "Cu(111)", "note": "Its two samples' drift_lost differs by 0.06.", "r²SCAN": 12.38, "PBEsol": 12.21, "LAK": 12.44}, {"member": "Cu(100)", "r²SCAN": 11.08, "PBEsol": 11.08, "LAK": 11.05}, {"member": "Cu(110)", "r²SCAN": 12.92, "PBEsol": 12.82, "LAK": 12.89}], "agreement": {"margin": 0.3, "all methods": {"on_each_member's_sign": {"agree": 3, "disagree": 0}, "on_each_pair's_order": {"agree": 3, "disagree": 0}}, "PBEsol against r²SCAN": {"on_each_member's_sign": {"agree": 3, "disagree": 0}, "on_each_pair's_order": {"agree": 3, "disagree": 0}, "mean_difference": -0.09, "mean_absolute_difference_as_percent_of_the_mean_size": 0.7, "mean_absolute_difference_in_changes_between_members_as_percent_of_their_mean_size": 9.2}, "LAK against r²SCAN": {"on_each_member's_sign": {"agree": 3, "disagree": 0}, "on_each_pair's_order": {"agree": 3, "disagree": 0}, "mean_difference": 0.0, "mean_absolute_difference_as_percent_of_the_mean_size": 0.3, "mean_absolute_difference_in_changes_between_members_as_percent_of_their_mean_size": 4.9}}}]}